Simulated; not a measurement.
{"formula": "Cr2NiPt9", "space_group": "P4/mmm", "property": "altermagnetism and spin splitting", "method": {"name": "r²SCAN", "program": "dft", "known_error": "Its classing of a given order agreed with a second analysis for all 137 antiferromagnets in our tests, so it is as sure as the calculated order and structure."}, "notes": ["The values leave out spin–orbit coupling.", "The remaining notes are on the crystal's structure and ground state.", "r²SCAN puts the magnetic metals Cr, Fe and Co too low in energy beside many of their compounds, so one that has been made can seem unstable, most of all where that element is among its competing phases.", "r²SCAN can give a metal moments that are too large, or that the real one lacks, and can choose the wrong order."], "structure": {"cell": {"a": 3.889, "c": 11.636}, "sites": [["Cr", "2g", 0, 0, 0.3304], ["Ni", "1a", 0, 0, 0], ["Pt", "1c", 0.5, 0.5, 0], ["Pt", "2e", 0, 0.5, 0.5], ["Pt", "2h", 0.5, 0.5, 0.3319], ["Pt", "4i", 0, 0.5, 0.1642]], "relaxed_in": "r²SCAN", "starting_structure": "a calculated one from the Alexandria database"}, "values": {"is_altermagnet": false, "largest_spin_moment_within_a_sphere_μB": 3.19}, "ground_state": {"method": "r²SCAN", "program": "dft", "energy_above_hull_meV_per_atom": 6, "magnetic_order": "antiferromagnetic"}, "notes_on_the_results": {"notes": ["In the calculated order, spins are parallel out to 3.84 Å, and opposed in all of the Cr–Cr pairs at 3.89 Å and in all of the Ni–Ni pairs at 3.89 Å. The real crystal's pattern can be another.", "It isn't an altermagnet, since a translation takes one spin's atoms to the other's, which makes the two spins' bands the same at every k-point. None of the orders that were searched is one."]}}